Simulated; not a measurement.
{"formula": "Cs3Sr2PbBr9", "space_group": "P-3m1", "property": "Bader charges", "method": {"name": "r²SCAN+rVV10, with Bader's analysis of the density", "program": "our DFT code", "known_error": "In our tests on over 100 crystals, our DFT code's and VASP's mean charges of an element differed by 0.01 e in the median, and by about 0.3 e at most, in perchlorates, where our DFT code's match a calculation with all the electrons."}, "notes": ["Sites are numbered by element in the order of the structure's list, and are given only where an element's atoms differ by 0.05 e or more.", "A Bader charge is not an oxidation state: in a salt it's usually smaller, and in an alloy it also counts how the atoms share the space.", "Our own script averages the atoms' charges, and gives any maximum of the density on a bond between two like atoms of a non-metal or metalloid to those atoms.", "The values leave out spin–orbit coupling.", "The remaining notes are on the crystal's structure and ground state.", "Without spin–orbit coupling, the gap in r²SCAN+rVV10 of a halide of Tl or Pb is typically about 10% too narrow.", "With spin–orbit coupling a gap in r²SCAN+rVV10 is usually too narrow, so it needn't be nearer the real one than the gap without."], "values": {"mean_charges_e": {"Cs": 0.89, "Sr": 1.56, "Pb": 1.22, "Br": -0.78}, "charges_of_unlike_sites_e": {"Br1": -0.82, "Br2": -0.76}, "mean_basin_volumes_Å3": {"Cs": 45.7, "Sr": 18.4, "Pb": 23.7, "Br": 45.7}}, "structure": {"cell": {"a": 8.356, "c": 10.234}, "sites": [["Cs", "1a", 0, 0, 0], ["Cs", "2d", "1/3", "2/3", 0.3385], ["Sr", "2d", "1/3", "2/3", 0.8341], ["Pb", "1b", 0, 0, 0.5], ["Br", "3e", 0.5, 0, 0], ["Br", "6i", 0.1669, 0.8331, 0.666]], "relaxed_in": "r²SCAN+rVV10", "starting_structure": "a calculated one from the Alexandria database"}, "ground_state": {"method": "r²SCAN+rVV10", "program": "our DFT code", "energy_above_hull_meV_per_atom": 48, "magnetic_order": "none"}, "run_times": {"this_property": ["Our DFT code, r²SCAN+rVV10 single point with Bader charges (15 atoms, 100 k-points): 18 s on 16 vCPUs (Intel Xeon)."]}}